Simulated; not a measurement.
{"formula": "C16H28CuN4O14", "space_group": "P-1", "property": "band gap", "method": {"name": "HSE06, without phonons or spin–orbit coupling", "program": "dft", "known_error": "In our tests on nine magnetic oxides of copper, HSE06's gap was always wider than the measured one, by 1.4 eV on average."}, "notes": ["The least direct gap is taken within one spin.", "Excitations within a partly filled d shell can absorb light far below this gap.", "Coordinates of k are in the reciprocal axes of the conventional cell.", "The remaining notes are on the crystal's structure and ground state.", "r²SCAN binds monovalent Cu in oxides too weakly against divalent Cu and the metal, by about 0.1 eV for each Cu atom in our test against measurement. So it makes Cu₂O unstable against CuO and Cu, though the real one is stable.", "r²SCAN+rVV10 can choose the wrong magnetic order, or give one to a crystal that really has none."], "caution": "The crystal's structure or ground state is in some doubt; see the notes after the results.", "structure": {"cell": {"a": 6.532, "b": 8.424, "c": 10.877, "alpha": 77.97, "beta": 76.06, "gamma": 67.55}, "sites": [["N", "2i", 0.1428, 0.7481, 0.9803], ["N", "2i", 0.4518, 0.2354, 0.4869], ["H", "2i", 0.099, 0.6094, 0.3791], ["H", "2i", 0.1294, 0.6573, 0.5005], ["H", "2i", 0.1243, 0.8738, 0.2941], ["H", "2i", 0.1311, 0.6899, 0.1747], ["H", "2i", 0.1568, 0.7838, 0.7852], ["H", "2i", 0.2227, 0.0156, 0.2159], ["H", "2i", 0.2781, 0.1415, 0.8499], ["H", "2i", 0.2911, 0.9957, 0.4624], ["H", "2i", 0.3373, 0.9657, 0.621], ["H", "2i", 0.3673, 0.2563, 0.9667], ["H", "2i", 0.3215, 0.2826, 0.4347], ["H", "2i", 0.4099, 0.9409, 0.8787], ["H", "2i", 0.3855, 0.2583, 0.5818], ["H", "2i", 0.4484, 0.69, 0.5532], ["Cu", "1a", 0, 0, 0], ["C", "2i", 0.1731, 0.6356, 0.0866], ["C", "2i", 0.1903, 0.6876, 0.8681], ["C", "2i", 0.2542, 0.4574, 0.0857], ["C", "2i", 0.2692, 0.5115, 0.8589], ["C", "2i", 0.2724, 0.3403, 0.2106], ["C", "2i", 0.2983, 0.4512, 0.7328], ["C", "2i", 0.3049, 0.3947, 0.9698], ["C", "2i", 0.4201, 0.9499, 0.5221], ["O", "2i", 0.0695, 0.7089, 0.422], ["O", "2i", 0.1276, 0.9517, 0.2137], ["O", "2i", 0.1881, 0.4115, 0.3102], ["O", "2i", 0.2803, 0.0384, 0.9145], ["O", "2i", 0.3006, 0.5567, 0.6332], ["O", "2i", 0.3131, 0.2961, 0.7364], ["O", "2i", 0.3668, 0.179, 0.2082]], "relaxed_in": "r²SCAN+rVV10", "starting_structure": "a measured one from the Crystallography Open Database"}, "values": {"band_gap_eV": 4.38, "gap_type": "between opposite spins", "valence_top_at": "zone-boundary point k = (0, 0.5, 0)", "conduction_bottom_at": "Γ", "least_direct_gap_eV": 4.5, "least_direct_gap_at": "Γ", "sizes_of_the_largest_moments_within_atomic_spheres_μB": {"Cu": 0.76}}, "ground_state": {"method": "r²SCAN+rVV10", "program": "dft", "energy_above_hull_meV_per_atom": 133, "band_gap_eV": 2.0, "magnetic_order": "ferromagnetic", "kind_of_order_is_decided_in_this_method": false}, "notes_on_the_results": {"notes": ["The valence top is in the majority spin, and the conduction bottom in the other.", "The remaining notes are on the crystal's structure and ground state.", "Its volume ends 6% smaller than in the measured structure from which it began. The calculation leaves out thermal and zero-point expansion.", "The magnetic order is undecided, since the lowest states are too close to rank with confidence.", "The gap depends on the order: in r²SCAN+rVV10 and on the same k-points, another state, with opposed spins and no net moment, has a gap that is 0.07 eV wider."]}, "run_times": {"this_property": ["HSE06 single point with band energies (63 atoms, 18 k-points, bands at 6 k-points, spin-polarised): 68 s on 32 vCPUs (Intel Xeon)."]}}